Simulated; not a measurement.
{"formula": "BaNi2F6", "space_group": "P-31m", "property": "phonon spectrum", "method": {"name": "harmonic phonons by finite displacements in r²SCAN+U", "program": "Our DFT code for the forces and phonopy 4.13 for the interpolation, with our own scripts for the force constants and sums", "known_error": "In our tests of r²SCAN, 11 of 136 crystals with a measured structure had an imaginary mode, and in 7 crystals whose lowest mode was at 20i to 73i cm⁻¹, VASP's lay within 9 cm⁻¹ of it."}, "notes": ["The force constants are from frozen waves at 4 distinct wavevectors, on a superlattice that is at least 10 Å across.", "The LO–TO splitting is from Born charges and ε∞ found by perturbation theory in our DFT code with PBEsol+U, on the crystal as relaxed in PBEsol+U, with a U of 6.2 eV on Ni, so the longitudinal modes and the highest frequency are less sure than the rest.", "The optical frequencies at Γ are without the shift of the longitudinal modes.", "The zone's boundary is listed only where a wave doubles the cell.", "The dispersion's lines are in the reciprocal axes of the conventional cell, and run from Γ up to the wave that doubles the primitive cell. A point with * is interpolated, which is least sure for the lowest branches, and can make a real mode imaginary. At ζ = 0 the longitudinal modes have their shift for that direction.", "A negative frequency is an imaginary one.", "The remaining notes are on the crystal's structure and ground state.", "In our tests on five chlorides and bromides, the gap in r²SCAN with a U was up to 1.5 eV too narrow. We have tested no fluoride, whose gap may be several eV too narrow.", "r²SCAN+U can choose the wrong magnetic order, or give one to a crystal that really has none."], "caution": "Some of these results are doubtful; see the notes after them.", "values": {"has_imaginary_modes": null, "highest_frequency_cm-1": 486, "optical_frequencies_at_gamma_cm-1": [81, 99, 99, 130, 130, 170, 187, 187, 193, 212, 254, 254, 299, 299, 327, 327, 357, 357, 369, 390, 416, 416, 423, 459], "highest_longitudinal_frequency_at_gamma_cm-1": 486, "frequencies_at_zone_boundary_cm-1": {"L": [-9, 62, 80, 80, 89, 125, 128, 152, 154, 162, 180, 202, 224, 235, 260, 294, 310, 337, 348, 359, 382, 387, 390, 402, 437, 442, 450], "M": [33, 38, 81, 90, 99, 112, 132, 156, 161, 180, 180, 203, 208, 226, 259, 295, 307, 331, 359, 360, 371, 378, 394, 409, 441, 453, 455], "A": [67, 67, 77, 77, 87, 119, 119, 136, 173, 179, 194, 194, 204, 253, 253, 297, 297, 334, 334, 362, 362, 370, 408, 408, 421, 462, 485]}, "dispersion_cm-1": {"(ζ, 0, 0)": {"ζ = 0": [0, 0, 0, 81, 99, 123, 130, 130, 170, 187, 191, 193, 212, 254, 254, 299, 299, 327, 328, 357, 369, 390, 416, 416, 423, 459, 467], "ζ = 1/4*": [15, 54, 78, 79, 83, 116, 133, 135, 154, 179, 202, 204, 207, 237, 258, 296, 303, 329, 341, 359, 369, 384, 408, 413, 432, 453, 465], "ζ = 1/2": [33, 38, 81, 90, 99, 112, 132, 156, 161, 180, 180, 203, 208, 226, 259, 295, 307, 331, 359, 360, 371, 378, 394, 409, 441, 453, 455]}, "(ζ, ζ, 0)": {"ζ = 0": [0, 0, 0, 81, 99, 123, 130, 130, 170, 187, 191, 193, 212, 254, 254, 299, 299, 327, 328, 357, 369, 390, 416, 416, 423, 459, 467], "ζ = 1/3*": [49, 49, 79, 79, 100, 107, 122, 167, 167, 179, 179, 199, 223, 223, 250, 282, 324, 324, 359, 367, 371, 371, 404, 404, 446, 450, 450], "ζ = 1/2": [33, 38, 81, 90, 99, 112, 132, 156, 161, 180, 180, 203, 208, 226, 259, 295, 307, 331, 359, 360, 371, 378, 394, 409, 441, 453, 455]}, "(0, 0, ζ)": {"ζ = 0": [0, 0, 0, 99, 99, 107, 130, 130, 170, 187, 187, 193, 225, 254, 254, 299, 299, 327, 327, 357, 357, 369, 416, 416, 423, 459, 486], "ζ = 1/4*": [39, 39, 62, 93, 93, 118, 125, 125, 171, 186, 190, 190, 216, 254, 254, 298, 298, 331, 331, 359, 359, 370, 412, 412, 422, 461, 485], "ζ = 1/2": [67, 67, 77, 77, 87, 119, 119, 136, 173, 179, 194, 194, 204, 253, 253, 297, 297, 334, 334, 362, 362, 370, 408, 408, 421, 462, 485]}}, "density_of_states": {"bin_width_cm-1": 25, "percent_of_modes": [0, 3, 6, 8, 5, 4, 8, 6, 6, 4, 4, 4, 4, 6, 9, 5, 6, 6, 5, 0], "percent_imaginary": "<0.1"}, "mean_frequency_cm-1": null, "zero_point_energy_meV_per_atom": null, "vibrational_entropy_J_per_K_mol_atoms": null, "isochoric_heat_capacity_J_per_K_mol_atoms": null}, "structure": {"cell": {"a": 5.306, "c": 5.609}, "sites": [["Ba", "1a", 0, 0, 0], ["Ni", "2d", "1/3", "2/3", 0.5], ["F", "6k", 0.3744, 0, 0.2998]], "relaxed_in": "r²SCAN+U (U = 2.4 eV on Ni)", "starting_structure": "a calculated one from the Alexandria database"}, "ground_state": {"method": "r²SCAN+U", "program": "our DFT code", "energy_above_hull_meV_per_atom": 28, "magnetic_order": "ferromagnetic", "kind_of_order_is_decided_in_this_method": false}, "notes_on_the_results": {"notes": ["It isn't settled whether any mode is imaginary. The lowest calculated mode is 9i cm⁻¹ at L. That mode's stiffness is within the calculation's noise of zero. It has 45% of its kinetic energy on F, 34% on Ba and 21% on Ni, and moves the atoms mostly perpendicular to c. F moves furthest.", "The sums over the modes don't count as values, since they need every mode to be real, which is in doubt. With every imaginary mode taken as a real one of the same size, the sums over the zone give a mean frequency of 248 cm⁻¹, a zero-point energy of 46.2 meV per atom, and at 298 K an entropy of 27.0 and a heat capacity of 21.7 J/(K·mol of atoms). The lowest gap in the spectrum runs from 262 to 282 cm⁻¹.", "The forces are those of its calculated ferromagnetic order at 0 K.", "The remaining notes are on the crystal's structure and ground state.", "The magnetic order is undecided, since the lowest states are too close to rank with confidence.", "The gap depends on the order: in r²SCAN+U and on the same k-points, another state, with opposed spins and no net moment, has a gap that is 0.09 eV wider."]}, "run_times": {"this_property": ["Our DFT code, r²SCAN+U single point, 9 runs (9 atoms, 96 k-points, spin-polarised): 13 to 33 s each on 4 vCPUs (AMD EPYC), summing to 4.4 min.", "Our DFT code, r²SCAN+U single point, 20 runs (18 atoms, 48 k-points, spin-polarised): 16 to 31 s each on 16 vCPUs (AMD EPYC), summing to 6.8 min.", "Our DFT code, PBEsol+U single point, 2 runs (9 atoms, spin-polarised): 7 s (81 k-points) and 12 s (7×7×7 k-mesh) on 4 vCPUs (AMD EPYC).", "Our DFT code, PBEsol+U relaxation (9 atoms, 81 k-points, spin-polarised, 5 steps): 11 s on 4 vCPUs (AMD EPYC).", "Our DFT code, PBEsol+U single point with band energies, 3 runs (9 atoms, 7×7×7 k-mesh, spin-polarised): from 17 s (bands at 31 k-points) to 20 s (bands at 42 k-points) on 4 vCPUs (AMD EPYC), summing to 57 s.", "Our DFT code, PBEsol+U DFPT permittivity and Born charges with their ground state (9 atoms, 81 k-points, further k-points of its own for the field's response, spin-polarised): 14 s on 16 vCPUs (AMD EPYC).", "phonopy, phonon spectrum and thermal properties from given force constants (9 atoms): 3 s on 4 vCPUs (AMD EPYC).", "phonopy, phonon density of states from given force constants (9 atoms): 2 s on 4 vCPUs (AMD EPYC).", "phonopy, phonon dispersion from given force constants (9 atoms): 2 s on 4 vCPUs (AMD EPYC).", "Together these used 2.3 vCPU-hours."]}}